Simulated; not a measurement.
{"formula": "Zr3Cu4Si6", "space_group": "I4/mmm", "property": "relaxed structure and formation energy", "method": {"name": "r²SCAN", "program": "dft", "known_error": "On alloys and other crystals with few anions or none in our tests, it missed measured formation enthalpies by 0.05 eV per atom and volumes by 1.5% on average."}, "notes": ["A learned potential took the relaxation's first steps, and DFT finished it. No distortion of lower symmetry was looked for, except any that an order of spins or orbitals brings, so the crystal may be unstable against one.", "The hull is built from a list of measured and predicted phases of these elements, in the same method. Most of those were relaxed by a learned potential and then loosely by DFT, which in a few left the potential's cell as it was.", "In our tests the cohesive energies of 22 transition metals missed by 0.4 eV per atom on average, and a compound carries its elements' errors in proportion.", "The states at the Fermi level are averaged over about 0.1 eV.", "A label such as Zr1 counts that element's sites, in the structure's order.", "The formation energy is relative to ω-Zr (lower in r²SCAN than its usual form), fcc Cu and diamond Si.", "Our list of phases has no other structure of this formula, so none was compared."], "structure": {"cell": {"a": 3.713, "c": 28.19}, "sites": [["Zr", "2a", 0, 0, 0], ["Zr", "4e", 0, 0, 0.3256], ["Cu", "8g", 0, 0.5, 0.0899], ["Si", "4d", 0, 0.5, 0.25], ["Si", "4e", 0, 0, 0.1446], ["Si", "4e", 0, 0, 0.4591]], "relaxed_in": "r²SCAN", "before_relaxation": {"source": "a measured one from the Crystallography Open Database", "space_group": "I4/mmm", "cell": {"a": 3.738, "c": 28.223}, "sites": [["Zr", "2a", 0, 0, 0], ["Zr", "4e", 0, 0, 0.3256], ["Cu", "8g", 0, 0.5, 0.0902], ["Si", "4d", 0, 0.5, 0.25], ["Si", "4e", 0, 0, 0.146], ["Si", "4e", 0, 0, 0.4594]]}}, "values": {"formation_energy_eV_per_atom": -0.538, "energy_above_hull_meV_per_atom": 0, "cohesive_energy_eV_per_atom": 5.2, "band_gap_eV": 0.0, "states_at_fermi_level_per_eV_per_atom": 0.21, "unenhanced_sommerfeld_coefficient_mJ_per_K2_per_mol_of_atoms": 0.49, "density_g_per_cm3": 5.95, "volume_Å3_per_atom": 14.95, "magnetic_order": "none", "dimensions_of_bonding": 3, "is_polar": false, "nearest_neighbours_Å": {"Si–Si": 2.3, "Cu–Si": 2.31, "Zr–Si": 2.76}, "neighbours": {"Zr1": "8 Si at 2.87 Å, 8 Cu at 3.14 Å and 4 Zr at 3.71 Å", "Zr2": "8 Si (4 at 2.76 and 4 at 2.83 Å) and 4 Cu at 3.02 Å [distorted cuboctahedron]", "Cu": "4 Si (2 at 2.31 and 2 at 2.41 Å), 4 Cu at 2.63 Å and 4 Zr (2 at 3.02 and 2 at 3.14 Å) [distorted cuboctahedron]", "Si1": "4 Si at 2.63 Å and 4 Zr at 2.83 Å", "Si2": "4 Cu at 2.41 Å and 4 Zr at 2.76 Å", "Si3": "1 Si at 2.30 Å, 4 Cu at 2.31 Å and 4 Zr at 2.87 Å"}, "lowest_mixture_of_other_formulas": [{"formula": "ZrCu2Si2", "space_group": "I4/mmm", "share_of_atoms": 0.769, "formation_energy_eV_per_atom": -0.5, "structure_is_from": "Alexandria"}, {"formula": "ZrSi2", "space_group": "Cmcm", "share_of_atoms": 0.231, "formation_energy_eV_per_atom": -0.658, "structure_is_from": "the Materials Project"}], "energy_above_that_mixture_meV_per_atom": -2}, "measured": ["Measured at an unlisted temperature: a = 3.738 Å and c = 28.223 Å (Thirion et al., Journal of the Less-Common Metals 95, 47, 1983; COD 1541817). The relaxed volume is 1.4% smaller. In the measured cell, the relaxed fractional coordinates put every atom within 0.04 Å of its measured place.", "Measured: volume 15.17 Å³/atom (diffraction)."], "notes_on_the_results": {"notes": ["The relaxed crystal is itself among the listed phases, one from the Materials Project, and the Materials Project or the COD lists a sample in its space group.", "No lower state came from starting with parallel spins."]}, "run_times": {"relaxation_and_ground_state": ["r²SCAN single point, 5 runs (13 atoms): from 7 s (200 k-points, light settings) to 24 s (200 k-points, spin-polarised, light settings) on 4 vCPUs (AMD EPYC), summing to 81 s.", "r²SCAN relaxation (13 atoms, 200 k-points, 6 steps): 18 s on 16 vCPUs (AMD EPYC).", "r²SCAN single point with band energies (13 atoms, 256 k-points, bands at 151 k-points): 11 s on 16 vCPUs (AMD EPYC).", "Together these used 13 vCPU-minutes."]}}